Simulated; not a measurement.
{"formula": "MgPd6Cu", "space_group": "P4/mmm", "property": "optical response and colour of a metal", "method": {"name": "r²SCAN", "program": "dft", "known_error": "In our tests on 21 metals, its reflectance near 633 nm missed the measured one by 4 percentage points in the median, but by 19 to 28 in copper, TiN and AuAl₂, and in an earlier test by 38 in VN."}, "notes": ["The spectrum is that of independent particles, without local fields or spin–orbit coupling. The free electrons' damping isn't calculated, but taken as 0.1 eV. The transitions between bands are smeared by 0.1 eV, and their lifetimes, which would smooth peaks and dips, are left out.", "A reflectance is a flat surface's at normal incidence, and the colour is that of its mirror reflection in daylight. They and ε are means over polarisations. The film is free-standing and has that mean ε, and the sunlight is AM1.5G. The sphere is far smaller than the wavelength, and a value for a range is a mean over photon energy.", "The lowest plasmon is taken as the first energy at which ε₁ rises through zero with an ε₂ under 2, or under 5 if that zero is sharp."], "values": {"unscreened_plasma_energy_of_free_electrons_eV": 5.95, "polarisation_of_plasmon_and_onset": "none, as they are those of the mean ε", "lowest_plasmon_eV": null, "interband_onset_eV": null, "reflectance_percent": {"450 nm": 61, "550 nm": 63, "633 nm": 66, "650 nm": 67}, "permittivity_at_633_nm": {"ε1": -11, "ε2": 18}, "interband_ε2": {"0.5 eV": 68, "0.75 eV": 44, "1 eV": 28, "1.25 eV": 23, "1.5 eV": 21, "2 eV": 17, "3 eV": 9.4, "5 eV": 5.6}, "plasmonic_quality_−ε1/ε2_at_633_nm": 0.62, "colour_CIELAB": {"L*": 84, "a*": 1, "b*": 2, "C*": 2}, "sunlight_absorbed_by_an_opaque_piece_percent": 29, "daylight_through_a_10_nm_film_percent": 25, "width_of_hyperbolic_range_eV": 0.0, "absorption_of_a_small_sphere_in_water_um2_per_um3": {"400 to 700 nm": 18, "700 to 1350 nm": 4.2}, "mean_interband_ε2_from_800_to_2500_nm": 35}, "structure": {"cell": {"a": 3.885, "c": 7.765}, "sites": [["Mg", "1a", 0, 0, 0], ["Pd", "1c", 0.5, 0.5, 0], ["Pd", "1d", 0.5, 0.5, 0.5], ["Pd", "4i", 0, 0.5, 0.2563], ["Cu", "1b", 0, 0, 0.5]], "relaxed_in": "r²SCAN", "starting_structure": "a calculated one from the Alexandria database"}, "ground_state": {"method": "r²SCAN", "program": "dft", "energy_above_hull_meV_per_atom": 22, "magnetic_order": "none"}, "notes_on_the_results": {"notes": ["The free electrons' plasma energy is 5.95 eV (6.0 across c and 5.9 along c). The mean ε₁ first rises through zero at 7.16 eV, but with an ε₂ of 2.2 that is too damped to count as a plasmon. With such a loss a zero counts only if its width is under a fifth of its energy, and this one's width is 4.59 eV. The mean ε has no plasmon up to 24 eV.", "The mean ε₂ of the transitions between bands is already over 1 at 0.3 eV, the lowest energy that is looked at, so no onset is given.", "The absorption of a small sphere of it in water has no strong, clear peak between 0.5 and 5 eV, but rises to 93 μm² per μm³ by 5 eV. The sphere's plasmon needs ε₁ near −3.5 and a small ε₂.", "From 7.14 eV to 7.20 eV, ε₁ is negative for one polarisation and positive for another. But to count as hyperbolic it has to be larger in size than ε₂ in both, and no such range is 0.05 eV wide. Within that stretch it comes nearest at 7.17 eV, where ε is 0.03 + 2.3i across c and −0.03 + 2.2i along c."]}, "run_times": {"this_property": ["r²SCAN single point with independent-particle optics (8 atoms, 486 k-points, 138 bands, k·p interpolation between the k-points): 2.0 min on 4 vCPUs (AMD EPYC)."]}}